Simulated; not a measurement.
{"formula": "Co6GeSi", "space_group": "P4/mmm", "property": "plasma frequency and Fermi velocity", "method": {"name": "r²SCAN", "program": "The DFT code and BoltzTraP2 26.3.1", "known_error": "In our tests on 28 metals, its plasma frequencies missed the measured ones by 13% in the median and were mostly too high, most of all in the magnets Fe and FeSn, at 1.7 and 2.6 times the measured."}, "notes": ["BoltzTraP2 interpolated the bands from 3672 irreducible k-points. The sums over the Fermi surface are at 300 K, without spin–orbit coupling. The plasma frequency is Drude's, unscreened. All electrons are taken to have one mean free path λ, which isn't calculated. Correlations that make electrons heavier are left out.", "These are the figures of the magnetic order that is given, and can change much with that order.", "The remaining notes are on the crystal's structure and ground state.", "r²SCAN puts the magnetic metals Cr, Fe and Co too low in energy beside many of their compounds, so one that has been made can seem unstable, most of all where that element is among its competing phases.", "r²SCAN can give a metal moments that are too large, or that the real one lacks, and can choose the wrong order."], "structure": {"cell": {"a": 3.951, "c": 5.632}, "sites": [["Co", "1a", 0, 0, 0], ["Co", "1d", 0.5, 0.5, 0.5], ["Co", "4i", 0, 0.5, 0.2435], ["Ge", "1b", 0, 0, 0.5], ["Si", "1c", 0.5, 0.5, 0]], "relaxed_in": "r²SCAN", "starting_structure": "a calculated one from the Open Quantum Materials Database"}, "values": {"plasma_frequency_eV": 5.92, "rms_fermi_velocity_1e5_m_per_s": 5.7, "resistivity_times_mean_free_path_1e-16_ohm_m2": 10.8, "lowest_plasma_frequency_eV": 5.74, "highest_plasma_frequency_eV": 6.0, "resistivity_times_mean_free_path_along_best_axis_1e-16_ohm_m2": 10.3, "resistivity_times_mean_free_path_along_worst_axis_1e-16_ohm_m2": 12.0, "spin_polarisation_of_current_percent": 91}, "ground_state": {"method": "r²SCAN", "program": "dft", "energy_above_hull_meV_per_atom": 15, "magnetic_order": "ferromagnetic"}, "notes_on_the_results": {"notes": ["The plasma frequency is 6.00 eV in the ab plane and 5.74 along c, with a root mean square of 5.92.", "The resistivity times λ is 10.3 × 10⁻¹⁶ Ω m² in the ab plane and 12.0 along c, with a harmonic mean of 10.8.", "The mean plasma frequency is 5.79 eV for the majority spin and 1.24 eV for the minority spin, which add in squares. In these sums the two spins have 0.16 and 0.29 states per eV and atom, with root-mean-square velocities of 9.28 and 1.49 × 10⁵ m/s. With one relaxation time, the current's spin polarisation is 91%, in favour of the majority spin."]}, "run_times": {"this_property": ["r²SCAN single point with band energies, 17 runs (8 atoms, 972 k-points, spin-polarised): from 11 s (bands at 524 k-points) to 22 s (bands at 320 k-points) on 16 vCPUs (AMD EPYC), summing to 5.2 min.", "BoltzTraP2, band interpolation and Boltzmann transport, 4 runs (8 atoms, 17 bands): from 32 s (90 irreducible k-points) to 55 s (1,404 irreducible k-points) on 4 vCPUs (AMD EPYC), summing to 2.7 min.", "BoltzTraP2, band interpolation and Boltzmann transport (8 atoms, 17 bands, 3,672 irreducible k-points): 88 s on 32 vCPUs (AMD EPYC).", "Together these used 2.3 vCPU-hours."]}}